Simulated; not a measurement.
{"formula": "Ba2Rh4InSn", "space_group": "P-3m1", "property": "Bader charges", "method": {"name": "r²SCAN, with Bader's analysis of the density", "program": "our DFT code", "known_error": "In our tests on over 100 crystals, our DFT code's and VASP's mean charges of an element differed by 0.01 e in the median, and by about 0.3 e at most, in perchlorates, where our DFT code's match a calculation with all the electrons."}, "notes": ["Sites are numbered by element in the order of the structure's list, and are given only where an element's atoms differ by 0.05 e or more.", "A Bader charge is not an oxidation state: in a salt it's usually smaller, and in an alloy it also counts how the atoms share the space.", "Our own script averages the atoms' charges, and gives any maximum of the density on a bond between two like atoms of a non-metal or metalloid to those atoms.", "Electrons between the atoms, as in an electride, count as an atom's unless the density has a maximum there.", "The values leave out spin–orbit coupling."], "values": {"mean_charges_e": {"Ba": 1.26, "Rh": -0.73, "In": 0.29, "Sn": 0.09}, "charges_of_unlike_sites_e": {"Rh1": -0.75, "Rh2": -0.7}, "mean_basin_volumes_Å3": {"Ba": 29.6, "Rh": 23.9, "In": 23.8, "Sn": 26.0}}, "structure": {"cell": {"a": 4.595, "c": 11.189}, "sites": [["Ba", "2d", "1/3", "2/3", 0.2583], ["Rh", "2d", "1/3", "2/3", 0.5395], ["Rh", "2d", "1/3", "2/3", 0.9878], ["In", "1a", 0, 0, 0], ["Sn", "1b", 0, 0, 0.5]], "relaxed_in": "r²SCAN", "starting_structure": "a calculated one from the Open Quantum Materials Database"}, "ground_state": {"method": "r²SCAN", "program": "our DFT code", "energy_above_hull_meV_per_atom": 10, "magnetic_order": "none"}, "run_times": {"this_property": ["Our DFT code, r²SCAN single point with Bader charges (8 atoms, 605 k-points): 24 s on 4 vCPUs (AMD EPYC)."]}}